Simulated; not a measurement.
{"formula": "LaFeC2", "space_group": "P4_1", "property": "Bader charges", "method": {"name": "r²SCAN, with Bader's analysis of the density", "program": "our DFT code", "known_error": "In our tests on over 100 crystals, our DFT code's and VASP's mean charges of an element differed by 0.01 e in the median, and by about 0.3 e at most, in perchlorates, where our DFT code's match a calculation with all the electrons."}, "notes": ["A Bader charge is not an oxidation state: in a salt it's usually smaller, and in an alloy it also counts how the atoms share the space.", "Our own script averages the atoms' charges, and gives any maximum of the density on a bond between two like atoms of a non-metal or metalloid to those atoms.", "Electrons between the atoms, as in an electride, count as an atom's unless the density has a maximum there.", "The remaining notes are on the crystal's structure and ground state.", "r²SCAN puts the magnetic metals Cr, Fe and Co too low in energy beside many of their compounds, so one that has been made can seem unstable, most of all where that element is among its competing phases.", "r²SCAN can give a metal moments that are too large, or that the real one lacks, and can choose the wrong order."], "caution": "The crystal's structure or ground state is in some doubt; see the notes after the results.", "structure": {"cell": {"a": 3.896, "c": 14.724}, "sites": [["La", "4a", 0.149, 0.1551, 0], ["Fe", "4a", 0.3494, 0.3776, 0.3975], ["C", "4a", 0.1347, 0.3493, 0.6087], ["C", "4a", 0.3454, 0.3576, 0.5321]], "relaxed_in": "r²SCAN", "starting_structure": "a calculated one from the Alexandria database"}, "values": {"mean_charges_e": {"La": 1.63, "Fe": 0.39, "C": -1.01}, "mean_basin_volumes_Å3": {"La": 19.6, "Fe": 13.2, "C": 11.5}}, "ground_state": {"method": "r²SCAN", "program": "our DFT code", "energy_above_hull_meV_per_atom": 42, "magnetic_order": "antiferromagnetic"}, "notes_on_the_results": {"notes": ["The remaining notes are on the crystal's structure and ground state.", "Another structure of this formula, one built by analogy in space group Amm2, lies 13 meV per atom below the crystal."]}, "run_times": {"this_property": ["Our DFT code, r²SCAN single point with Bader charges (16 atoms, 400 k-points, spin-polarised): 2.5 min on 16 vCPUs (AMD EPYC)."]}}